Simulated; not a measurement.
{"formula": "MgRhPd2B", "space_group": "P4/mmm", "property": "Bader charges", "method": {"name": "r²SCAN, with Bader's analysis of the density", "program": "our DFT code", "known_error": "In our tests on over 100 crystals, our DFT code's and VASP's mean charges of an element differed by 0.01 e in the median, and by about 0.3 e at most, in perchlorates, where our DFT code's match a calculation with all the electrons."}, "notes": ["A Bader charge is not an oxidation state: in a salt it's usually smaller, and in an alloy it also counts how the atoms share the space.", "Our own script averages the atoms' charges, and gives any maximum of the density on a bond between two like atoms of a non-metal or metalloid to those atoms.", "Electrons between the atoms, as in an electride, count as an atom's unless the density has a maximum there."], "structure": {"cell": {"a": 4.144, "c": 4.07}, "sites": [["Mg", "1a", 0, 0, 0], ["Rh", "1c", 0.5, 0.5, 0], ["Pd", "2e", 0, 0.5, 0.5], ["B", "1d", 0.5, 0.5, 0.5]], "relaxed_in": "r²SCAN", "starting_structure": "a calculated one from the Alexandria database"}, "values": {"mean_charges_e": {"Mg": 1.62, "Rh": -0.63, "Pd": -0.54, "B": 0.09}, "mean_basin_volumes_Å3": {"Mg": 6.0, "Rh": 19.6, "Pd": 19.1, "B": 6.1}}, "ground_state": {"method": "r²SCAN", "program": "our DFT code", "energy_above_hull_meV_per_atom": 68, "magnetic_order": "none"}, "run_times": {"this_property": ["Our DFT code, r²SCAN single point with Bader charges (5 atoms, 1,200 k-points): 20 s on 4 vCPUs (AMD EPYC)."]}}